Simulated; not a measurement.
{"formula": "Tl2Np2HfS6", "space_group": "C2/m", "property": "magnetic ground state among collinear orders", "method": {"name": "r²SCAN+rVV10", "program": "dft", "known_error": "On compounds of Ce, Yb and the actinides in our tests, it told rightly whether a magnet has a net moment or is an antiferromagnet in 29 of 41, and gave moments to 30 of 43 that have no magnetic order."}, "notes": ["The moments are spins alone, and a site's is that within a sphere whose radius is about 0.4 of its atom's shortest bond.", "A label such as S2 counts that element's sites, in the structure's order.", "The values with spin–orbit coupling rest on a further run, with no atom moved and the spins started along c. All the others leave it out. A small change in an actinide's spin doesn't show that the coupling matters little.", "A partly filled 5f shell has several states in r²SCAN, and a calculation can end in one that is up to 0.1 eV per atom above the lowest, with another gap and another ranking of the magnetic orders.", "The moments on neptunium are the spins alone, without the orbital moment, which opposes the spin and is usually as large or larger. The real moments on neptunium, and their order, may be quite different, or they may vanish.", "r²SCAN puts the filled 5f levels of neptunium too high and the empty ones too low, so the real gap may be much wider than r²SCAN's.", "With spin–orbit coupling a gap in r²SCAN+rVV10 is usually too narrow, so it needn't be nearer the real one than the gap without."], "caution": "Some of these results are doubtful; see the notes after them.", "values": {"magnetic_order": "antiferromagnetic", "kind_of_order_is_decided_in_this_method": true, "net_moment_μB_per_formula_unit": 0.0, "site_moments_μB": {"Np": [3.56, -3.56], "S2": [0.03, -0.03, 0.0]}, "with_spin_orbit": {"sizes_of_spin_moments_μB": {"Np": 3.41}}, "without_it_on_the_same_k_points": {"sizes_of_spin_moments_μB": {"Np": 3.56}}, "list_of_orders": [{"order": "the ground state's order (spins opposed in none of the Np–Np pairs at 3.94 Å, half at 3.98 Å and half at 7.74 Å)", "energy_meV_per_magnetic_atom": -1.4}, {"order": "spins opposed in all of the Np–Np pairs at 3.94 Å, none at 3.98 Å and all at 7.74 Å", "energy_meV_per_magnetic_atom": -0.6}, {"order": "spins opposed in none of the Np–Np pairs at 3.94 Å, none at 3.98 Å and all at 7.74 Å", "energy_meV_per_magnetic_atom": -0.2}, {"order": "spins opposed in all of the Np–Np pairs at 3.94 Å, none at 3.98 Å and none at 7.74 Å", "energy_meV_per_magnetic_atom": -0.2}, {"order": "parallel spins", "energy_meV_per_magnetic_atom": 0}]}, "structure": {"cell": {"a": 6.901, "b": 11.837, "c": 7.758, "beta": 107.58}, "sites": [["Tl", "4g", 0, 0.1713, 0], ["Np", "4h", 0, 0.3339, 0.5], ["Hf", "2c", 0, 0, 0.5], ["S", "4i", 0.2377, 0, 0.3008], ["S", "8j", 0.2219, 0.1545, 0.6957]], "relaxed_in": "r²SCAN+rVV10", "starting_structure": "a calculated one from the Alexandria database"}, "ground_state": {"method": "r²SCAN+rVV10", "program": "dft", "energy_above_hull_meV_per_atom": 51}, "notes_on_the_results": {"notes": ["By their coarse meshes of k-points, the list's energies can be several meV off.", "Spins are parallel out to 3.93 Å, and opposed in half of the Np–Np pairs at 3.98 Å. The spins form (110) layers 1.9 to 3.8 Å apart, two up and two down.", "This is the lowest state found from 12 collinear starts. The list's distances and energies, per Np, are from rougher runs with fewer k-points, on the structure relaxed from parallel spins. With the two compared states relaxed and with the full k-points, this state lies 0.9 meV per Np below parallel spins. The list leaves out further states, from +5.1 up."]}}